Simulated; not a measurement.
{"formula": "SrOsO4", "space_group": "Pbcm", "property": "electric field gradients and quadrupole couplings", "method": {"name": "r²SCAN", "program": "dft", "known_error": "These runs use the DFT code's usual PAW data, as the ground state did."}, "notes": ["The gradients are for atoms at rest. Vzz is the tensor's principal value of largest size. A coupling is the size of eQVzz/h, for the isotope's tabulated quadrupole moment Q (Stone, IAEA, INDC(NDS)-0833, 2021). A site's number counts its element's sites in the structure's order.", "Spin–orbit coupling is left out, which can move the gradients at and beside Os. In our tests it moved some heavy elements' by next to nothing, and Bi's in Bi₂Se₃ by over half.", "We haven't compared a gradient at Os with measurement, so the known error doesn't cover it.", "The gradients are those of the magnetic state, whose order, uneven filling of the orbitals or slight distortion can give a site a gradient or an asymmetry that the structure's symmetry forbids. Where it makes a site's atoms differ, the largest is given. An NQR line leaves out the hyperfine field of that order, which would split it.", "The gradient at Os depends on how its open d shell is filled, which spin–orbit coupling, left out here, can change. In our tests on four salts of Fe with nearly degenerate d orbitals, the splittings were mostly 1.6 to 3 times too large.", "The remaining notes are on the crystal's structure and ground state.", "Without a U, r²SCAN can turn an insulating oxide or halide with moments into a metal.", "The magnetic orders were compared without spin–orbit coupling, which is strong on Os, and can change which is lowest.", "r²SCAN can give a metal moments that are too large, or that the real one lacks, and can choose the wrong order."], "caution": "Some of these results are doubtful; see the notes after them.", "values": {"sites": {"Sr": {"Vzz_1e21_V_per_m2": 6.37, "asymmetry": 0.71, "isotope": "87Sr", "quadrupole_coupling_size_MHz": 47.0, "highest_NQR_line_MHz": 7.5}, "Os": {"Vzz_1e21_V_per_m2": -44.3, "asymmetry": 0.71, "Vzz_axis": "towards a neighbouring O", "isotope": "189Os", "quadrupole_coupling_size_MHz": 922, "highest_NQR_line_MHz": 498}, "O1": {"Vzz_1e21_V_per_m2": 9.99, "asymmetry": 0.22, "isotope": "17O", "quadrupole_coupling_size_MHz": 6.18, "highest_NQR_line_MHz": 1.84}, "O2": {"Vzz_1e21_V_per_m2": 8.87, "asymmetry": 0.04, "isotope": "17O", "quadrupole_coupling_size_MHz": 5.49, "highest_NQR_line_MHz": 1.65}, "O3": {"Vzz_1e21_V_per_m2": 5.23, "asymmetry": 0.78, "isotope": "17O", "quadrupole_coupling_size_MHz": 3.24, "highest_NQR_line_MHz": 0.888}}}, "structure": {"cell": {"a": 5.446, "b": 7.441, "c": 7.393}, "sites": [["Sr", "4d", 0.4734, 0.19, 0.25], ["Os", "4a", 0, 0, 0], ["O", "4c", 0.138, 0.25, 0], ["O", "4d", 0.1093, 0.5224, 0.25], ["O", "8e", 0.3025, 0.5781, 0.5723]], "relaxed_in": "r²SCAN", "starting_structure": "a guess, made by putting other elements into another crystal's structure, and relaxing or resizing it with learned potentials"}, "ground_state": {"method": "r²SCAN", "program": "dft", "energy_above_hull_meV_per_atom": 1, "magnetic_order": "antiferromagnetic"}, "notes_on_the_results": {"notes": ["By Löwdin's projections in the DFT code, Os's d orbitals hold 5.63 electrons, and dxy + dx²−y² − (dxz + dyz)/2 − dz² is +0.15, with z along the axis of Vzz. These counts move charge from anions to cations, so they compare only between sites with like neighbours, and to about 0.03 electron. A positive imbalance makes Vzz more positive, but uneven p orbitals, which aren't counted, often outweigh it.", "At Sr, O1, O2 and O3, a coarser mesh of k-points may change the gradient by up to a quarter, or by 0.04 × 10²¹ V/m² where it is small.", "The remaining notes are on the crystal's structure and ground state.", "Learned potentials relaxed some other structures of this formula and put them higher, and DFT didn't calculate them, so one may still be lower."]}, "run_times": {"this_property": ["r²SCAN single point with electric field gradients (24 atoms, 576 k-points, spin-polarised): 2.4 min on 16 vCPUs (Intel Xeon).", "r²SCAN single point with electric field gradients on a coarser k-mesh as a check (24 atoms, 300 k-points, spin-polarised): 74 s on 16 vCPUs (Intel Xeon).", "r²SCAN single point (24 atoms, 300 k-points, spin-polarised): 72 s on 16 vCPUs (Intel Xeon).", "Together these used 77 vCPU-minutes."]}}